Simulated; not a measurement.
{"formula": "Ti4Cu3Ga2", "space_group": "C2/m", "property": "relaxed structure and formation energy", "method": {"name": "r²SCAN", "program": "dft", "known_error": "On alloys and other crystals with few anions or none in our tests, it missed measured formation enthalpies by 0.05 eV per atom and volumes by 1.5% on average. Its competing phases and elements may have used any of our builds. Put on one zero, their energies agreed within 0.13 meV per atom in nine of ten, but about one magnetic run in fifty ended in another state."}, "notes": ["A learned potential took the relaxation's first steps, and DFT finished it. No distortion of lower symmetry was looked for, except any that an order of spins or orbitals brings, so the crystal may be unstable against one.", "The hull is built from a list of measured and predicted phases of these elements, in the same method. Most of those were relaxed by a learned potential and then loosely by DFT, which in a few left the potential's cell as it was.", "In our tests the cohesive energies of 22 transition metals missed by 0.4 eV per atom on average, and a compound carries its elements' errors in proportion.", "The states at the Fermi level are averaged over about 0.1 eV.", "A label such as Ti1 counts that element's sites, in the structure's order.", "The formation energy is relative to ω-Ti (lower in r²SCAN than its usual form), fcc Cu and α-Ga.", "Our list of phases has no other structure of this formula, so none was compared.", "r²SCAN can give a metal moments that are too large, or that the real one lacks, and can choose the wrong order."], "structure": {"cell": {"a": 8.752, "b": 4.067, "c": 7.977, "beta": 112.82}, "sites": [["Ti", "4i", 0.0272, 0, 0.3414], ["Ti", "4i", 0.3426, 0, 0.1132], ["Cu", "2a", 0, 0, 0], ["Cu", "4i", 0.3479, 0, 0.4465], ["Ga", "4i", 0.3071, 0, 0.7524]], "relaxed_in": "r²SCAN", "before_relaxation": {"source": "a calculated one from the Alexandria database", "space_group": "C2/m", "cell": {"a": 8.83, "b": 4.082, "c": 8.015, "beta": 113.29}, "sites": [["Ti", "4i", 0.0286, 0, 0.3409], ["Ti", "4i", 0.3419, 0, 0.1128], ["Cu", "2a", 0, 0, 0], ["Cu", "4i", 0.3493, 0, 0.4466], ["Ga", "4i", 0.3078, 0, 0.7546]]}}, "values": {"formation_energy_eV_per_atom": -0.286, "energy_above_hull_meV_per_atom": 49, "cohesive_energy_eV_per_atom": 4.3, "band_gap_eV": 0.0, "states_at_fermi_level_per_eV_per_atom": 0.42, "unenhanced_sommerfeld_coefficient_mJ_per_K2_per_mol_of_atoms": 0.98, "density_g_per_cm3": 6.62, "volume_Å3_per_atom": 14.54, "magnetic_order": "antiferromagnetic", "kind_of_order_is_decided_in_this_method": true, "net_moment_μB_per_formula_unit": 0.0, "dimensions_of_bonding": 3, "is_polar": false, "nearest_neighbours_Å": {"Cu–Cu": 2.46, "Cu–Ga": 2.6, "Ti–Cu": 2.6}, "neighbours": {"Ti1": "6 Cu (3 at 2.60, 1 at 2.64 and 2 at 2.88 Å), 3 Ga (1 at 2.72 and 2 at 2.76 Å) and 3 Ti (1 at 2.75 and 2 at 2.79 Å)", "Ti2": "4 Cu (1 at 2.64, 1 at 2.78 and 2 at 2.79 Å), 4 Ga (1 at 2.77, 1 at 2.83 and 2 at 2.84 Å) and 4 Ti (2 at 2.78 and 2 at 2.79 Å) [cuboctahedron]", "Cu1": "8 Ti (2 at 2.64, 2 at 2.78 and 4 at 2.79 Å) and 4 Ga at 2.88 Å [cuboctahedron]", "Cu2": "3 Cu (1 at 2.46 and 2 at 2.99 Å), 3 Ga (1 at 2.60 and 2 at 2.61 Å) and 6 Ti (3 at 2.60, 1 at 2.64 and 2 at 2.88 Å) [distorted cuboctahedron]", "Ga": "5 Cu (1 at 2.60, 2 at 2.61 and 2 at 2.88 Å) and 7 Ti at 2.72 to 2.84 Å"}, "lowest_mixture_of_other_formulas": [{"formula": "Ti5Ga3", "space_group": "I4/mcm", "share_of_atoms": 0.566, "formation_energy_eV_per_atom": -0.507, "structure_is_from": "the Materials Project"}, {"formula": "TiCu4", "space_group": "Pnma", "share_of_atoms": 0.404, "formation_energy_eV_per_atom": -0.091, "structure_is_from": "the Materials Project"}, {"formula": "TiCuGa", "space_group": "P6_3/mmc", "share_of_atoms": 0.03, "formation_energy_eV_per_atom": -0.379, "structure_is_by_analogy": true}], "energy_above_that_mixture_meV_per_atom": 49}, "run_times": {"relaxation_and_ground_state": ["The learned potential PET-MAD, first guess at the structure, which DFT may not use (9 atoms): 14 s on 4 vCPUs (AMD EPYC).", "r²SCAN single point, 2 runs (9 atoms): 14 s (81 k-points, spin-polarised) and 20 s (400 k-points, light settings) on 4 vCPUs (AMD EPYC).", "r²SCAN single point, 30 runs (spin-polarised): from 13 s (9 atoms, 400 k-points, light settings) to 60 s (18 atoms, 400 k-points) on 16 vCPUs, summing to 15 min.", "r²SCAN relaxation, 2 runs (spin-polarised): 25 s (9 atoms, 288 k-points, 6 steps) and 87 s (18 atoms, 400 k-points, 5 steps) on 16 vCPUs (AMD EPYC).", "r²SCAN single point, 2 runs (18 atoms, 200 k-points, spin-polarised, light settings): 58 to 60 s each on 16 vCPUs (AMD EPYC).", "r²SCAN single point with band energies (18 atoms, 400 k-points, bands at 277 k-points, spin-polarised): 1.9 min on 16 vCPUs (AMD EPYC).", "Together these used 5.5 vCPU-hours."]}}